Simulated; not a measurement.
{"formula": "Mo2As3P", "space_group": "Cm", "property": "optical response and colour of a metal", "method": {"name": "r²SCAN", "program": "dft", "known_error": "In our tests on 21 metals, its reflectance near 633 nm missed the measured one by 4 percentage points in the median, but by 19 to 28 in copper, TiN and AuAl₂, and in an earlier test by 38 in VN."}, "notes": ["The spectrum is that of independent particles, without local fields or spin–orbit coupling. The free electrons' damping isn't calculated, but taken as 0.1 eV. The transitions between bands are smeared by 0.1 eV, and their lifetimes, which would smooth peaks and dips, are left out.", "A reflectance is a flat surface's at normal incidence, and the colour is that of its mirror reflection in daylight. They and ε are means over polarisations. The film is free-standing and has that mean ε, and the sunlight is AM1.5G. The sphere is far smaller than the wavelength, and a value for a range is a mean over photon energy.", "The lowest plasmon is taken as the first energy at which ε₁ rises through zero with an ε₂ under 2, or under 5 if that zero is sharp. The strongest peak of energy loss can lie far higher. Over 8 eV ε₁ often grazes zero, so the plasmon can be many eV wide, and another zero could have counted. Its energy hasn't been tested against measurement."], "values": {"unscreened_plasma_energy_of_free_electrons_eV": 2.6, "least_unscreened_plasma_energy_over_polarisations_eV": 1.81, "polarisation_of_plasmon_and_onset": "in the direction in which the crystal conducts best", "lowest_plasmon_eV": 22.27, "interband_onset_eV": null, "reflectance_percent": {"450 nm": 49, "550 nm": 46, "633 nm": 46, "650 nm": 47}, "permittivity_at_633_nm": {"ε1": 17, "ε2": 16}, "interband_ε2": {"0.5 eV": 18, "0.75 eV": 25, "1 eV": 19, "1.25 eV": 13, "1.5 eV": 11, "2 eV": 16, "3 eV": 20, "5 eV": 20}, "colour_CIELAB": {"L*": 74, "a*": 0, "b*": -2, "C*": 2}, "sunlight_absorbed_by_an_opaque_piece_percent": 53, "daylight_through_a_10_nm_film_percent": 24, "width_of_hyperbolic_range_eV": 0.0, "absorption_of_a_small_sphere_in_water_um2_per_um3": {"400 to 700 nm": 6.3, "700 to 1350 nm": 3.5}, "mean_interband_ε2_from_800_to_2500_nm": 18}, "structure": {"cell": {"a": 8.931, "b": 3.292, "c": 7.675, "beta": 119.76}, "sites": [["Mo", "2a", 0, 0, 0], ["Mo", "2a", 0.3173, 0, 0.417], ["As", "2a", 0.0281, 0, 0.6832], ["As", "2a", 0.5628, 0, 0.3165], ["As", "2a", 0.7567, 0, 0.1045], ["P", "2a", 0.3127, 0, 0.7395]], "relaxed_in": "r²SCAN", "starting_structure": "a calculated one from the Materials Project"}, "ground_state": {"method": "r²SCAN", "program": "dft", "energy_above_hull_meV_per_atom": 39, "magnetic_order": "none"}, "notes_on_the_results": {"notes": ["The free electrons' plasma energy is 2.60 eV (3.6 at 15° from c, 2.0 at 15° from a and 1.8 along b). The plasmon is given for light polarised in the direction in which the crystal conducts best. That polarisation's ε₁ first rises through zero at 0.71 eV, but with an ε₂ of 29 that is too damped to count as a plasmon. The lowest zero that is sharp, or has little loss, is the plasmon at 22.27 eV.", "Up to 8 eV, the mean ε₂ of the transitions between bands has local peaks of 25 at 0.7 eV and 26 at 3.8 eV. For light polarised in the direction in which the crystal conducts best, the ε₂ of the transitions between bands is already over 1 at 0.3 eV, the lowest energy that is looked at, so no onset is given. A clear window, in which it stays under 1 just above the plasmon, is looked for only where the plasmon lies under 5 eV.", "At 633 nm, depending on the polarisation, the reflectance runs from 44 to 49%, a contrast of 5 points.", "Between 0.5 and 5 eV, a small sphere of it in water absorbs with its most prominent peak at 1.32 eV, where its cross-section for each volume is 4.2 μm² per μm³ and ε is 4.2 + 15i for the polarisation that absorbs most. By 5 eV that cross-section has risen further, to 27. The sphere's plasmon needs ε₁ near −3.5 and a small ε₂.", "From 4.29 eV to 4.91 eV, ε₁ is negative for one polarisation and positive for another, and that is the widest of several such stretches. But to count as hyperbolic it has to be larger in size than ε₂ in both, and no such range is 0.05 eV wide. Within that stretch it comes nearest at 4.64 eV, where ε is −1.9 + 21i along b and 2.0 + 21i at 15° from c."]}, "run_times": {"this_property": ["r²SCAN single point with independent-particle optics (6 atoms, 640 k-points, 40 empty bands, k·p interpolation between the k-points): 90 min on 4 vCPUs (Intel Xeon Platinum 8375C)."]}}